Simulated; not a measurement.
{"material": "amorphous Al₂SiO₅", "defect": "F in place of O", "method": "These results are calculated by density functional theory, in the hybrid HSE06 unless a key names another functional. The film is modelled by 6 periodic cells, with no surface, which were chosen from 8 for a low energy, a wide gap and few dangling bonds. First the learned potential PET-MAD-S 1.6 quenched them from the melt at about 70 K/ps, with springs to keep hot anions from pairing. r²SCAN then aged each by keeping whichever of over 100 local disturbances lowered it, and r²SCAN+rVV10 relaxed it to zero stress. Plain r²SCAN then relaxed its atoms once more. Each site is a random O atom of a cell. The film only relaxes about the defect, and isn't melted or annealed with it, so an impurity that was there during growth may be bonded otherwise. Our plane-wave PAW DFT code relaxed each charge at fixed volume and spin, first in r²SCAN (500 eV) from distorted starts and from the neighbouring charges' structures, and then in HSE06 (450 eV) from the best of those, at the k-point (¼, ¼, ¼), with Γ too for the band edges. Spin–orbit coupling and zero-point motion are left out. Charged cells have Kumagai and Oba's correction, and vertical levels that of Gake et al., both in our own code, with the film's dielectric constants from perturbation theory in r²SCAN, at Γ in one to three of its cells.", "known_error": "In our tests, mostly on vacancies, H and main-group guests in oxides and nitrides, a site's thermodynamic level in HSE06 moved by 0.05 eV in VASP at the same structures (root mean square), by 0.2 in a cell four times as large, and by 0.2 with 60% more starts, which moved a mean of six sites by 0.1. Most hardly moved, and a few by 1 eV or more. Those starts moved HSE06's vertical levels by 0.4 eV, and formation energies in both HSE06 and r²SCAN by 0.2, apart from two sites in Si₃N₄. Where we compared them, HSE06's gaps of such cells lay from about 1.5 eV under measured ones (SiO₂ and AlN) to about 1 over (Nb₂O₅), so whether a level near an edge is in a real film's gap isn't settled.", "check_against_measurements": "In HSE06, eleven vertical levels in amorphous oxides were 0.9 eV from measured absorption, photoemission and detrapping energies (root mean square), which misses our bar of 0.6, though an absorption also has the attraction that these leave out. The error in a change was 1.2 eV, against 2.1 for predicting none. HSE06's thermodynamic levels in two silicate glasses failed against redox potentials in melts: under 80% of pairs were in order, and changes were worse than predicting none. A melt compensates each charge and these cells don't, and the errors follow the defect's charge, by about 1 eV for each unit.", "warnings": ["Some of these results are doubtful; see the notes after them."], "definitions": "A level is the Fermi level at which two relaxed charges are equal in energy, whatever barrier lies between them. A vertical level keeps the atoms of its first charge, and has no attraction between electron and hole. Each method's edges are its own highest filled and lowest empty levels of the same cell with nothing added. They can be tail states, and they and the film's own traps can lie on the miscoordinated atoms that a fast quench leaves. U is the level at which a charge gains an electron less that at which it loses one. It is given only at sites where every carrier is on or beside the defect, so its mean needn't be the difference of the mean levels. A carrier counts as spread if under about half of it lies in a sphere of 15 atoms' volume. So small a cell can't hold a shallow, hydrogen-like state. A state with no unpaired electron is spin-restricted. Each method has its own state of each charge, which is the lowest that it found, except that one with a spread carrier has to be 0.7 eV lower to count, and one with a carrier trapped elsewhere 0.5 eV. Charges that weren't tried can be lower, as the film itself can trap further carriers. A bond is any contact within 0.45 Å of the covalent radii's sum that no third atom bridges at over 80°. Formation energies have the Fermi level at the method's own valence edge, and exchange atoms with F₂ molecules and O₂ molecules. They leave out what the glass itself gained, where undoing the defect shows a gain. An atom's spin or share is that in its Voronoi cell.", "charges_tried": ["+1", "0", "−1"], "site": "3 of 6", "place_angstrom": [6.99, 2.94, 2.04], "bonds_of_the_O_that_was_there_in_r2scan": "Si at 1.57, Al at 1.71 Å", "the_host_cells_atoms_by_number_of_bonds_in_r2scan": {"Al": {"4": 16, "5": 12}, "O": {"2": 29, "3": 41}, "Si": {"4": 13, "5": 1}}, "structure_before_relaxing_made_from_the_r2scan_host": {"lattice_angstrom": [[10.836, -0.052, -0.068], [-0.042, 11.033, 0.379], [-0.039, 0.373, 11.604]], "positions_angstrom": {"Al1": [4.49, 10.91, 2.69], "Al2": [7.6, 1.71, 7.31], "Al3": [3.92, 1.87, 10.89], "Al4": [9.33, 0.58, 4.63], "Al5": [1.07, 10.72, 7.01], "Al6": [8.08, 1.33, 10.91], "Al7": [3.64, 9.95, 5.71], "Al8": [3.08, 2.95, 3.03], "Al9": [7.51, 7.66, 7.08], "Al10": [2.18, 7.51, 7.16], "Al11": [1.83, 11.22, 3.83], "Al12": [6.96, 8.62, 1.97], "Al13": [2.19, 4.21, 10.55], "Al14": [5.76, 9.87, 7.3], "Al15": [10.49, 7.97, 8.12], "Al16": [3.35, 7.99, 3.95], "Al17": [9.15, 9.67, 6.65], "Al18": [6.52, 4.99, 7.15], "Al19": [3.69, 4.76, 7.68], "Al20": [0.63, 6.58, 3.05], "Al21": [6.01, 3.89, 3.07], "Al22": [1.27, 1.67, 9.15], "Al23": [0.73, 4.82, 7.98], "Al24": [4.48, 9.98, 11.96], "Al25": [3.67, 1.08, 7.48], "Al26": [9.79, 9.84, 0.86], "Al27": [8.98, 8.54, 3.68], "Al28": [6.01, 0.95, 4.86], "O29": [10.24, 7.44, 3.68], "O30": [5.06, 4.54, 6.18], "O31": [5.78, 8.12, 7.89], "O32": [2.93, 9.26, 12.14], "O33": [4.68, 3.32, 11.36], "O34": [6.28, 11.39, 8.22], "O35": [3.66, 9.77, 3.82], "O36": [6.63, 1.58, 10.04], "O37": [5.32, 7.27, 10.34], "O38": [10.09, 2.98, 1.81], "O39": [1.07, 9.0, 7.48], "O40": [0.77, 4.08, 6.37], "O41": [5.44, 10.29, 5.57], "O42": [0.46, 4.22, 11.29], "O43": [1.55, 10.29, 2.42], "O44": [3.02, 5.22, 11.67], "O45": [6.98, 7.52, 0.69], "O46": [7.69, 6.14, 8.09], "O47": [8.68, 1.22, 3.03], "O48": [7.25, 7.9, 3.64], "O49": [4.18, 0.28, 0.52], "O50": [7.74, 1.16, 5.55], "O51": [2.31, 2.41, 10.42], "O52": [10.23, 0.45, 0.96], "O53": [0.27, 0.42, 9.72], "O54": [9.72, 9.72, 8.47], "O55": [9.01, 9.88, 4.8], "O56": [10.26, 11.16, 6.45], "O57": [3.3, 7.43, 8.5], "O58": [2.97, 8.24, 5.68], "O59": [4.37, 3.88, 2.26], "O60": [5.69, 5.25, 0.71], "O61": [5.45, 10.11, 10.52], "O62": [1.9, 0.93, 7.68], "O63": [3.3, 1.22, 3.03], "O64": [0.28, 3.15, 8.94], "O65": [5.45, 9.47, 1.87], "O66": [0.24, 5.54, 1.71], "O67": [1.48, 5.52, 4.14], "O68": [8.82, 10.72, 10.93], "O69": [1.76, 3.27, 1.99], "O70": [2.75, 5.69, 6.45], "O71": [9.67, 4.9, 9.25], "O72": [4.7, 1.49, 6.03], "O73": [7.65, 5.92, 10.69], "O74": [6.75, 6.55, 5.87], "O75": [0.23, 9.13, 12.43], "O76": [4.26, 1.16, 9.24], "O77": [7.45, 0.59, 0.84], "O78": [3.0, 3.52, 4.79], "O79": [11.04, 1.0, 3.51], "O80": [6.07, 0.63, 3.05], "O81": [3.57, 3.02, 7.27], "O82": [3.94, 10.32, 7.51], "O83": [6.73, 5.32, 3.59], "O84": [9.31, 7.89, 6.76], "O85": [5.51, 2.81, 4.39], "O86": [8.62, 9.25, 2.06], "O87": [2.08, 10.88, 5.56], "O88": [7.45, 9.45, 6.97], "O89": [8.87, 1.14, 8.38], "O90": [9.55, 7.43, 9.52], "O91": [2.03, 7.73, 2.71], "O92": [0.68, 6.58, 7.8], "O93": [9.08, 2.73, 10.78], "O94": [2.31, 4.74, 8.9], "O95": [7.19, 3.38, 7.35], "O96": [5.13, 5.57, 8.38], "O97": [4.78, 7.05, 3.93], "Si98": [5.76, 0.45, 9.37], "Si99": [4.46, 3.11, 5.73], "Si100": [4.83, 7.16, 8.81], "Si101": [6.31, 6.68, 4.28], "Si102": [10.15, 1.42, 2.19], "Si103": [8.62, 6.16, 9.44], "Si104": [10.14, 3.61, 10.1], "Si105": [9.62, 10.96, 9.47], "Si106": [6.41, 6.71, 11.4], "Si107": [1.71, 8.96, 1.54], "Si108": [1.9, 4.72, 5.42], "Si109": [0.46, 4.01, 1.42], "Si110": [4.44, 4.26, 0.63], "Si111": [7.24, 1.39, 2.17], "F112": [6.99, 2.94, 2.04]}}, "gap_in_hse06_ev": 5.9, "gap_in_r2scan_ev": 4.75, "levels": [{"charges": "+1/0", "above_valence_edge_in_hse06_ev": 5.29, "below_conduction_edge_in_hse06_ev": 0.61, "above_valence_edge_in_r2scan_ev": 4.31}, {"charges": "0/−1", "above_valence_edge_in_hse06_ev": 3.35, "below_conduction_edge_in_hse06_ev": 2.56, "above_valence_edge_in_r2scan_ev": 2.59, "notes_on_hse06": ["Here a carrier lies mainly on the film's atoms beyond the defect's first neighbours at charge −1, in a trap that the film has anyway or that the defect made."]}, {"charges": "+1/−1", "above_valence_edge_in_hse06_ev": 4.32, "below_conduction_edge_in_hse06_ev": 1.58, "above_valence_edge_in_r2scan_ev": 3.45, "notes_on_hse06": ["Here a carrier lies mainly on the film's atoms beyond the defect's first neighbours at charge −1, in a trap that the film has anyway or that the defect made."]}], "vertical_levels": [{"from_charge": "0", "to_charge": "+1", "above_valence_edge_in_hse06_ev": 1.42, "below_conduction_edge_in_hse06_ev": 4.48}, {"from_charge": "0", "to_charge": "−1", "above_valence_edge_in_hse06_ev": 6.08, "below_conduction_edge_in_hse06_ev": -0.17, "notes_on_hse06": ["Here it lies within the conduction band."]}], "states_in_hse06": [{"charge": "+1", "unpaired_electrons": 0, "lowest_of_the_charges_tried_at_fermi_levels": "below 4.32 eV", "formation_energy_in_hse06_ev": -2.63, "formation_energy_in_r2scan_ev": -1.7, "correction_included_in_hse06_ev": 0.2, "bonds_of_the_added_F": "Si at 1.62, Al at 2.05 Å", "unpaired_electrons_tried_in_either_method": [0], "starts": {"HSE06": 1, "r²SCAN": 11}, "largest_force_ev_per_angstrom": 0.035, "relaxed_positions_of_atoms_that_moved_over_0.15_angstrom": {"Al18": [6.53, 4.97, 6.96], "Al19": [3.46, 5.09, 7.84], "Al21": [5.72, 4.09, 3.7], "Al23": [0.57, 4.89, 8.06], "Al25": [3.72, 0.82, 7.58], "O30": [5.34, 4.47, 5.58], "O33": [4.76, 3.14, 11.73], "O37": [5.37, 7.08, 10.25], "O44": [3.14, 5.13, 11.69], "O57": [3.37, 7.14, 8.38], "O59": [4.36, 4.02, 2.45], "O67": [1.3, 5.4, 4.18], "O72": [4.7, 1.55, 6.29], "O77": [7.43, 0.92, 0.85], "O81": [3.68, 3.44, 7.3], "O82": [3.94, 10.16, 7.52], "O85": [5.18, 2.53, 4.34], "O94": [2.14, 4.83, 9.01], "O96": [5.19, 5.53, 8.1], "Si100": [4.94, 7.07, 8.71], "Si110": [4.51, 4.2, 0.78], "F112": [6.91, 2.98, 2.45]}}, {"charge": "0", "unpaired_electrons": 1, "carriers": "on or beside the defect", "formation_energy_in_hse06_ev": 2.65, "formation_energy_in_r2scan_ev": 2.61, "bonds_of_the_added_F": "Al at 1.81, Si at 1.95 Å", "atoms_with_most_spin": [{"atom": "Si111", "spin": 0.41, "from_the_added_atom_angstrom": 1.9, "bonds": "O at 1.56, O at 1.68, O at 1.71, F at 1.95 Å"}, {"atom": "F112", "spin": 0.18}, {"atom": "Al21", "spin": 0.13, "from_the_added_atom_angstrom": 1.8, "bonds": "O at 1.68, O at 1.79, F at 1.81, O at 1.83 Å"}, {"atom": "O80", "spin": 0.11, "from_the_added_atom_angstrom": 3.4, "bonds": "Si at 1.68, Al at 1.83, Al at 1.85 Å"}], "unpaired_electrons_tried_in_either_method": [1], "starts": {"HSE06": 1, "r²SCAN": 17}, "largest_force_ev_per_angstrom": 0.031, "relaxed_positions_of_atoms_that_moved_over_0.15_angstrom": {"O59": [4.5, 3.76, 2.19], "O77": [7.39, 0.88, 0.9], "Si111": [7.17, 1.53, 2.3], "F112": [7.41, 3.4, 1.83]}}, {"charge": "−1", "unpaired_electrons": 0, "carriers": "some trapped elsewhere in the film", "lowest_of_the_charges_tried_at_fermi_levels": "above 4.32 eV", "formation_energy_in_hse06_ev": 6.0, "formation_energy_in_r2scan_ev": 5.19, "correction_included_in_hse06_ev": 0.24, "bonds_of_the_added_F": "Al at 1.69 Å", "shortest_new_or_shortened_unbridged_contacts_between_the_films_cations": ["Al21–Si111 at 2.47 Å"], "trapped_pairs": [{"what": "a pair of electrons", "mainly_on": [{"atom": "Si111", "share": 0.35, "from_the_added_atom_angstrom": 3.1, "bonds": "O at 1.58, O at 1.68, O at 1.76, Al at 2.47 Å"}, {"atom": "Al21", "share": 0.19, "from_the_added_atom_angstrom": 1.7, "bonds": "F at 1.69, O at 1.71, O at 2.05, O at 2.08, Si at 2.47 Å"}, {"atom": "O77", "share": 0.11, "from_the_added_atom_angstrom": 3.7, "bonds": "Si at 1.58, Al at 1.70 Å"}]}], "other_minima": [{"uncorrected_energy_over_this_in_hse06_ev": 0.74, "unpaired_electrons": 0, "carriers": "on or beside the defect"}], "unpaired_electrons_tried_in_either_method": [0, 2], "starts": {"HSE06": 4, "r²SCAN": 34}, "largest_force_ev_per_angstrom": 0.027, "relaxed_positions_of_atoms_that_moved_over_0.15_angstrom": {"Al8": [3.49, 2.89, 3.17], "Al13": [2.42, 4.11, 10.59], "Al21": [6.64, 4.13, 2.24], "O33": [4.31, 3.46, 11.07], "O34": [6.41, 11.2, 8.32], "O38": [10.38, 2.94, 1.83], "O42": [0.67, 4.15, 11.33], "O44": [3.0, 5.37, 11.72], "O47": [8.7, 1.4, 3.08], "O51": [2.26, 2.27, 10.37], "O59": [4.65, 3.7, 2.08], "O60": [5.79, 5.07, 0.6], "O66": [0.42, 5.49, 1.74], "O67": [1.51, 5.71, 4.27], "O69": [2.08, 3.34, 2.11], "O71": [9.81, 4.97, 9.35], "O72": [5.06, 1.6, 6.41], "O77": [7.43, 0.96, 0.91], "O83": [6.58, 5.17, 3.61], "O85": [5.01, 2.57, 4.33], "O88": [7.4, 9.37, 6.76], "Si104": [10.29, 3.65, 10.17], "Si109": [0.76, 3.98, 1.48], "Si111": [7.16, 1.72, 2.28], "F112": [8.11, 4.56, 1.52]}}], "notes_on_the_results": {"warnings": ["HSE06 often shares a hole between two O in silica, as at five of our six sites of Al there, where spin resonance finds it on one."]}}